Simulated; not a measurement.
{"formula": "YPdSn", "space_group": "P-62m", "property": "phonon-limited electrical resistivity", "method": {"name": "Harmonic phonons and their coupling to the electrons by linear response in r²SCAN, without spin–orbit coupling, and then the Boltzmann equation, whose result our own script scales to the converged plasma energy", "program": "dft", "known_error": "In our tests it gave 0.35 to 1.6 times the measured resistivities of 37 compounds, and typically 0.85 times."}, "notes": ["The mesh of phonons stands for a supercell 12 Å wide. The electrons' smearing of 0.4 eV, with which the phonons were calculated, can hide a weak charge-density wave. For the sums over the Fermi surface, the phonons and their coupling were interpolated onto a much denser mesh.", "The resistivity that is given without an axis is the inverse of the conductivity's mean over directions, the mean free path is a mean too, and the plasma energy a root mean square.", "In our tests on 20 superconductors, λ in r²SCAN was typically 1.5 times the value inferred from experiment."], "caution": "Some of these results are doubtful; see the notes after them.", "structure": {"cell": {"a": 7.493, "c": 4.02}, "sites": [["Y", "3f", 0.4072, 0, 0], ["Pd", "1a", 0, 0, 0], ["Pd", "2d", "1/3", "2/3", 0.5], ["Sn", "3g", 0.7427, 0, 0.5]], "relaxed_in": "r²SCAN", "starting_structure": "a calculated one from the Materials Cloud three-dimensional crystals database, as copied in the data set Massive Atomic Diversity"}, "values": {"resistivity_300K_microohm_cm": 29, "resistivity_by_axis_300K_microohm_cm": {"a": 38, "c": 20}, "resistivity_rise_300K_percent_per_K": 0.35, "resistivity_77K_microohm_cm": 5.7, "resistivity_of_8nm_wire_along_best_of_three_axes_300K_microohm_cm": 32, "current_weighted_mean_free_path_300K_nm": 10, "drude_lifetime_300K_fs": 18, "electronic_thermal_conductivity_by_wiedemann_franz_300K_W_per_m_K": 25, "plasma_energy_eV": 3.0, "plasma_energy_by_axis_eV": {"a": 2.5, "c": 3.8}, "root_mean_square_fermi_speed_1e6_m_per_s": 0.47, "states_of_both_spins_at_fermi_level_per_eV_per_atom": 0.34, "electron_phonon_coupling_lambda": 0.21, "transport_electron_phonon_coupling": 0.24, "phonon_energy_below_which_half_of_the_transport_coupling_lies_meV": 12, "phonon_energy_below_which_half_of_the_resistivity_at_77K_lies_meV": 11}, "ground_state": {"method": "r²SCAN", "program": "dft", "energy_above_hull_meV_per_atom": 5, "magnetic_order": "none"}, "notes_on_the_results": {"notes": ["In μΩ cm, the resistivity is 1207 times the transport coupling, λ_tr, over the square of the plasma energy in eV, times 0.98 for how fully 300 K excites the phonons, and times 0.95 for the rest: the current favours the states that scatter least, and the bands change within kT of the Fermi level. The rise with temperature and the value at 77 K are by Ziman's formula, which at 77 K lay 10 to 80% above the full Boltzmann equation in our tests.", "The wire is a square one along c, the best of three directions at right angles, whose walls scatter every electron diffusely. Wires in other directions may differ: in our two tests on cubic metals, they gave up to 7% more in NiAl, and about twice as much in ReO₃.", "The mean free path isn't scaled to the converged plasma energy, and its convergence with the mesh for the Fermi surface wasn't checked. With an eighth of the points on the mesh for the Fermi surface, the resistivity comes out within 1%, and the wire's differs by 1%. The full mesh's density of states is within 3% of the converged one. The phonons' own mesh wasn't refined. At q = (0, 0, 0.5) and q = (0.5, 0, 0.5) in the reciprocal axes of the cell that is given, where a distortion would double the primitive cell, the phonons are merely interpolated, so an instability there could be missed.", "The remaining notes are on the crystal's structure and ground state.", "The crystal lies 5 meV per atom above another structure of this formula, one from the Materials Project in space group Pnma."]}, "run_times": {"this_property": ["r²SCAN single point, 2 runs (9 atoms): 9 s (54 k-points) and 24 s (588 k-points) on 4 vCPUs (Intel Xeon).", "r²SCAN relaxation (9 atoms, 225 k-points, 4 steps): 20 s on 4 vCPUs (Intel Xeon).", "r²SCAN DFPT electron–phonon coupling with its ground state, Boltzmann resistivity and Eliashberg equations (9 atoms, 324 k-points, 12-point q-mesh, 6,144-point fine k- and q-mesh): 9.7 min on 60 vCPUs (Intel Xeon).", "Together these used 9.7 vCPU-hours."]}}